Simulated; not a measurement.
{"formula": "MgGa2SnN4", "space_group": "I-42m", "property": "phonon spectrum", "method": {"name": "harmonic phonons by finite displacements in r²SCAN", "program": "The DFT code for the forces and phonopy 4.13 for the interpolation, with our own scripts for the force constants and sums", "known_error": "In our tests of r²SCAN on insulators without moments, the highest optical frequency at Γ, without any longitudinal shift, was typically 1.3% from the measured one (91 crystals) and the entropy at 298 K 1.2% (62), with nine in ten within about 6 and 4%, but one soft polar mode was 30% too low."}, "notes": ["The force constants are from frozen waves at 10 distinct wavevectors, on a superlattice that is at least 13 Å across.", "The LO–TO splitting is from Born charges and ε∞ found by perturbation theory with r²SCAN.", "The optical frequencies at Γ are without the shift of the longitudinal modes.", "The sums over the modes are given whether or not the crystal survives to each temperature, and leave out anharmonicity and thermal expansion.", "An instability between the calculated wavevectors could be missed, as could a weak one to a uniform strain.", "The Debye temperature is that of a Debye spectrum with the same mean frequency, and can lie far from the usual one, which rests on the sound waves.", "The dispersion's lines are in the reciprocal axes of the conventional cell, and run from Γ up to the wave that doubles the primitive cell. A point with * is interpolated, which is least sure for the lowest branches, and can make a real mode imaginary. At ζ = 0 the longitudinal modes have their shift for that direction.", "Wavevectors q are in the reciprocal axes of the conventional cell.", "The values leave out spin–orbit coupling.", "The remaining notes are on the crystal's structure and ground state.", "The gap in r²SCAN is typically 20 to 30% too narrow, by our tests."], "values": {"has_imaginary_modes": false, "highest_frequency_cm-1": 720, "optical_frequencies_at_gamma_cm-1": [177, 177, 202, 224, 251, 251, 332, 332, 362, 521, 521, 534, 550, 550, 561, 599, 612, 620, 620, 655, 668], "highest_longitudinal_frequency_at_gamma_cm-1": 720, "frequencies_at_zone_boundary_cm-1": {"q = (1/2, 1/2, 0)": [108, 121, 122, 130, 139, 176, 207, 235, 265, 333, 347, 371, 515, 527, 528, 547, 552, 561, 569, 612, 651, 657, 661, 675], "q = (1/2, 0, 1/2)": [110, 137, 152, 160, 187, 197, 222, 230, 252, 307, 324, 335, 523, 541, 545, 552, 561, 571, 612, 612, 647, 658, 671, 689], "q = (0, 0, 1)": [121, 121, 144, 144, 172, 191, 217, 220, 220, 278, 363, 363, 527, 527, 551, 553, 553, 585, 613, 613, 613, 639, 691, 708]}, "dispersion_cm-1": {"(ζ, 0, 0)": {"ζ = 0": [0, 0, 0, 177, 177, 202, 224, 251, 252, 332, 332, 362, 521, 534, 549, 550, 561, 599, 608, 612, 620, 655, 668, 706], "ζ = 1/4*": [71, 80, 108, 172, 184, 200, 202, 242, 263, 324, 330, 347, 529, 535, 542, 551, 557, 590, 600, 628, 632, 656, 664, 701], "ζ = 1/2": [122, 129, 131, 161, 197, 207, 217, 229, 248, 310, 329, 330, 527, 535, 545, 550, 555, 578, 600, 634, 636, 660, 668, 691], "ζ = 3/4*": [123, 124, 142, 162, 180, 204, 211, 222, 243, 286, 344, 349, 529, 530, 548, 550, 561, 574, 595, 622, 633, 649, 689, 693], "ζ = 1": [121, 121, 144, 144, 172, 191, 217, 220, 220, 278, 363, 363, 527, 527, 551, 553, 553, 585, 613, 613, 613, 639, 691, 708]}, "(ζ, ζ, 0)": {"ζ = 0": [0, 0, 0, 177, 177, 202, 224, 251, 252, 332, 332, 362, 521, 534, 549, 550, 561, 599, 608, 612, 620, 655, 668, 706], "ζ = 1/8*": [36, 59, 90, 171, 187, 200, 209, 239, 266, 326, 334, 354, 521, 534, 545, 551, 561, 592, 604, 615, 633, 654, 666, 704], "ζ = 1/4": [70, 109, 151, 156, 179, 193, 205, 212, 276, 322, 341, 344, 522, 537, 539, 554, 558, 578, 586, 630, 644, 646, 664, 696], "ζ = 3/8*": [97, 125, 142, 142, 157, 184, 186, 241, 263, 329, 343, 362, 521, 529, 544, 549, 550, 558, 573, 624, 644, 654, 663, 683], "ζ = 1/2": [108, 121, 122, 130, 139, 176, 207, 235, 265, 333, 347, 371, 515, 527, 528, 547, 552, 561, 569, 612, 651, 657, 661, 675]}, "(0, 0, ζ)": {"ζ = 0": [0, 0, 0, 177, 177, 202, 226, 251, 251, 332, 332, 363, 521, 521, 550, 550, 561, 599, 612, 620, 620, 632, 668, 720], "ζ = 1/4*": [41, 41, 58, 174, 174, 200, 223, 246, 246, 338, 338, 354, 522, 522, 550, 550, 564, 587, 619, 619, 621, 629, 671, 719], "ζ = 1/2": [78, 78, 112, 165, 165, 197, 215, 234, 234, 330, 349, 349, 524, 524, 551, 551, 570, 572, 617, 617, 623, 631, 678, 716], "ζ = 3/4*": [107, 107, 153, 153, 156, 193, 211, 224, 224, 298, 359, 359, 526, 526, 552, 552, 556, 581, 614, 614, 616, 637, 687, 712], "ζ = 1": [121, 121, 144, 144, 172, 191, 217, 220, 220, 278, 363, 363, 527, 527, 551, 553, 553, 585, 613, 613, 613, 639, 691, 708]}}, "density_of_states": {"bin_width_cm-1": 40, "percent_of_modes": [0, 1, 5, 9, 10, 8, 4, 2, 10, 0, 0, 0, 0, 20, 7, 7, 11, 4]}, "mean_frequency_cm-1": 405, "mean_frequency_by_element_cm-1": {"Mg": 352, "Ga": 229, "Sn": 194, "N": 559}, "debye_temperature_of_the_mean_frequency_K": 777, "widest_gap_cm-1": 144, "branch_groups": [{"branches": 12, "range_cm-1": [0, 371], "kinetic_energy_percent": {"Ga": 47, "Sn": 23, "Mg": 20, "N": 10}}, {"branches": 12, "range_cm-1": [515, 720], "kinetic_energy_percent": {"N": 90}}], "zero_point_energy_meV_per_atom": 75.3, "vibrational_free_energy_meV_per_atom": {"50 K": 75, "100 K": 74, "200 K": 67, "298 K": 53, "600 K": -23, "1000 K": -179}, "vibrational_entropy_J_per_K_mol_atoms": {"50 K": 0.8, "100 K": 3.6, "200 K": 10.4, "298 K": 16.6, "600 K": 31.1, "1000 K": 43.1}, "isochoric_heat_capacity_J_per_K_mol_atoms": {"50 K": 2.1, "100 K": 6.5, "200 K": 13.4, "298 K": 17.9, "600 K": 22.7, "1000 K": 24.1}, "isochoric_specific_heat_at_298_K_J_per_g_K": 0.422, "mean_on_site_force_constant_N_per_m": {"Mg": 200, "Ga": 268, "Sn": 385, "N": 272}, "rms_displacement_along_one_axis_at_298_K_Å": {"Mg": 0.07, "Ga": 0.063, "Sn": 0.061, "N": 0.068}, "rms_displacement_along_one_axis_at_0_K_Å": {"Mg": 0.048, "Ga": 0.036, "Sn": 0.031, "N": 0.05}, "rms_displacement_by_axis_at_298_K_Å": {"Mg": {"c": 0.072, "perpendicular to c": 0.069}, "Ga": {"c": 0.063, "perpendicular to c": 0.063}, "Sn": {"c": 0.059, "perpendicular to c": 0.061}, "N": {"c": 0.068, "perpendicular to c": 0.068}}}, "structure": {"cell": {"a": 4.642, "c": 9.333}, "sites": [["Mg", "2a", 0, 0, 0], ["Ga", "4d", 0, 0.5, 0.25], ["Sn", "2b", 0, 0, 0.5], ["N", "8i", 0.2499, 0.2499, 0.1336]], "relaxed_in": "r²SCAN", "starting_structure": "a calculated one from the Alexandria database"}, "ground_state": {"method": "r²SCAN", "program": "dft", "energy_above_hull_meV_per_atom": 44, "magnetic_order": "none"}, "notes_on_the_results": {"notes": ["The zone's boundary is listed only where a wave doubles the cell. The softest mode there has 67% of its kinetic energy on Sn and 23% on Ga. Sn moves furthest."]}, "run_times": {"this_property": ["r²SCAN single point, 11 runs (8 atoms, 256 k-points): 11 to 23 s each on 4 vCPUs (AMD EPYC), summing to 3.5 min.", "r²SCAN single point, 67 runs: from 9 s (16 atoms, 128 k-points) to 35 s (32 atoms, 64 k-points) on 16 vCPUs, summing to 22 min.", "r²SCAN DFPT permittivity and Born charges with their ground state (8 atoms, 128 k-points, further k-points of its own for the field's response): 26 s on 4 vCPUs (AMD EPYC).", "phonopy, phonon spectrum and thermal properties from given force constants (8 atoms): 2 s on 4 vCPUs (Intel Xeon).", "phonopy, phonon density of states from given force constants (8 atoms): 2 s on 4 vCPUs (Intel Xeon).", "phonopy, phonon dispersion from given force constants (8 atoms): 1 s on 4 vCPUs (Intel Xeon).", "Together these used 6.1 vCPU-hours."]}}